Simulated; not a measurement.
{"formula": "HgSe", "space_group": "F-43m", "property": "relaxed structure and ground state", "method": {"name": "r²SCAN+D3", "program": "dft", "in_general": "The crystal is relaxed with density functional theory in a plane-wave PAW code, using r²SCAN+D3, with spin. That is r²SCAN, a meta-GGA functional, with the D3(BJ) correction for dispersion forces. DFT starts from a learned potential's guess (PET-MAD or PET-OMat) where that lies near the starting structure, and from the starting structure too where the guess goes far. A few collinear magnetic orders are tried wherever a moment survives, and the relaxation keeps the starting symmetry unless such an order lowers it. All this is at 0 K, for perfectly ordered crystals, without zero-point energy, spin–orbit coupling or a Hubbard U. D3 adds an attraction between pairs of atoms, whose strength goes by their elements and their numbers of neighbours. It is used with Becke–Johnson damping and without its three-body term. D4 has one, but its pair terms differ too, since they depend on charges and have other fitted numbers. In the binding between layers, chains or molecules, that difference outweighed the triples in about half of 38 crystals that we compared. For some elements the pairs' strength can change abruptly with the number of neighbours, which put steps of up to 75 meV per atom in the energies of their measured crystals as we scaled the cells. Such steps turned up with Cr, Mn, Fe, Co, Ni, Ge, Mo, Tc, Ru, Pd, In, Sn, W, Re, Tl and Pb, though seldom with some of them."}, "structure": {"cell": {"a": 6.149}, "sites": [["Hg", "4a", 0, 0, 0], ["Se", "4c", 0.25, 0.25, 0.25]], "relaxed_in": "r²SCAN+D3", "starting_structure": "a measured one from the Crystallography Open Database", "before_relaxation": {"space_group": "F-43m", "cell": {"a": 6.072}, "sites": [["Hg", "4a", 0, 0, 0], ["Se", "4c", 0.25, 0.25, 0.25]]}}, "values": {"volume_Å3_per_atom": 29.06, "density_g_per_cm3": 7.99, "formation_energy_eV_per_atom": -0.244, "band_gap_eV": 0.0, "magnetic_order": "none"}, "measured": ["Measured at an unlisted temperature: a = 6.084 Å (Earley, American Mineralogist 35, 337, 1950; COD 9000047). The relaxed volume is 3.2% larger.", "The calculation began from the structure of COD 1538962 (Inorganic Materials (USSR) 25, 198, 1989)."], "notes_on_the_results": {"notes": ["Relaxed HgSe: space group F-43m, 2 atoms in the primitive cell, 29.06 Å³ per atom, 7.99 g/cm³", "Neighbours: Hg has 4 Se at 2.66 Å [HgSe₄ tetrahedron]. Se has 4 Hg at 2.66 Å.", "Formation energy: −0.244 eV per atom, from solid Hg (space group R-3m) and trigonal Se (space group P3_121).", "Magnetism: no moments. No lower state came from starting with parallel spins.", "Band gap (r²SCAN+D3): none, or under 0.05 eV, as the valence and conduction bands touch or nearly do. The density of states at the Fermi level, averaged over about 0.1 eV, is under 0.02 per eV per atom."]}, "run_times": {"this_calculation": ["r²SCAN+D3 single point, 4 runs (2 atoms): from 3 s to 12 s (both of those: 1,024 k-points, spin-polarised, light settings) on 4 vCPUs (Intel Xeon), summing to 24 s.", "r²SCAN+D3 relaxation, 2 runs (2 atoms): 12 s (15×15×15 k-mesh, 2 steps) and 24 s (12×12×12 k-mesh, 6 steps) on 4 vCPUs (Intel Xeon).", "r²SCAN+D3 single point with band energies, 3 runs (2 atoms, 9×9×9 k-mesh): from 3 s (bands at 2 k-points) to 10 s (bands at 376 k-points) on 4 vCPUs (Intel Xeon), summing to 19 s.", "s-dftd3, D3 dispersion energies at several volumes (2 atoms): 1 s on 4 vCPUs (AMD EPYC).", "Together these used 5.3 vCPU-minutes."]}}